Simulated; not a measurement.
{"formula": "SrHTe", "space_group": "R3m", "property": "relaxed structure and formation energy", "method": {"name": "r²SCAN+rVV10", "program": "dft"}, "notes": ["A learned potential took the relaxation's first steps, and DFT finished it. No distortion of lower symmetry was looked for, except any that an order of spins or orbitals brings, so the crystal may be unstable against one.", "The values with spin–orbit coupling rest on a further run, with no atom moved. All the others leave it out.", "The hull is built from a list of measured and predicted phases of these elements, in the same method. Most of those were relaxed by a learned potential and then loosely by DFT, which in a few left the potential's cell as it was.", "The formation energy leaves out zero-point energy, which matters with so much hydrogen.", "A label such as Sr1 counts that element's sites, in the structure's order.", "Our list of phases has no other structure of this formula, so none was compared.", "The gap in r²SCAN+rVV10 is typically 20 to 30% too narrow, by our tests.", "With spin–orbit coupling a gap in r²SCAN+rVV10 is usually too narrow, so it needn't be nearer the real one than the gap without."], "values": {"formation_energy_eV_per_atom": -1.31, "energy_above_hull_meV_per_atom": 51, "cohesive_energy_eV_per_atom": 3.57, "band_gap_eV": 2.71, "gap_is_direct": false, "least_direct_gap_eV": 3.15, "density_g_per_cm3": 4.72, "volume_Å3_per_atom": 25.35, "magnetic_order": "none", "formation_energy_with_spin_orbit_eV_per_atom": -1.304, "band_gap_with_spin_orbit_eV": 2.46, "least_direct_gap_with_spin_orbit_eV": 2.96, "dimensions_of_bonding": 3, "is_polar": true, "nearest_neighbours_Å": {"H–H": 0.77, "Sr–H": 2.69, "H–Te": 3.15, "Sr–Te": 3.32}, "neighbours": {"Sr1": "6 H (3 at 2.69 and 3 at 2.72 Å) and 6 Te (3 at 3.38 and 3 at 3.43 Å)", "Sr2": "6 Te (3 at 3.32 and 3 at 3.34 Å) [SrTe₆ octahedron]", "H1": "1 H at 0.77 Å and 3 Sr at 2.69 Å", "H2": "1 H at 0.77 Å and 3 Sr at 2.72 Å", "Te1": "3 H at 3.22 Å and 6 Sr (3 at 3.32 and 3 at 3.38 Å)", "Te2": "3 H at 3.15 Å and 6 Sr (3 at 3.34 and 3 at 3.43 Å)"}, "lowest_mixture_of_other_formulas": [{"formula": "SrTe", "space_group": "Fm-3m", "share_of_atoms": 0.667, "formation_energy_eV_per_atom": -2.04, "structure_is_from": "the Materials Project"}, {"formula": "H2", "space_group": "I4/mmm", "share_of_atoms": 0.333, "formation_energy_eV_per_atom": -0.004, "structure_is_from": "the Materials Project"}], "energy_above_that_mixture_meV_per_atom": 51}, "structure": {"cell": {"a": 4.638, "c": 24.49}, "sites": [["Sr", "3a", 0, 0, 0], ["Sr", "3a", 0, 0, 0.1692], ["H", "3a", 0, 0, 0.322], ["H", "3a", 0, 0, 0.3534], ["Te", "3a", 0, 0, 0.5825], ["Te", "3a", 0, 0, 0.7542]], "relaxed_in": "r²SCAN+rVV10", "before_relaxation": {"source": "a calculated one from the Alexandria database", "space_group": "R3m", "cell": {"a": 4.688, "c": 24.639}, "sites": [["Sr", "3a", 0, 0, 0], ["Sr", "3a", 0, 0, 0.1692], ["H", "3a", 0, 0, 0.3219], ["H", "3a", 0, 0, 0.3534], ["Te", "3a", 0, 0, 0.5825], ["Te", "3a", 0, 0, 0.7542]]}}, "notes_on_the_results": {"notes": ["Through its 6 H and 6 Te, Sr1 shares faces with 7 Sr, edges with 3 Sr, and corners with 9 Sr. Through its 6 Te, Sr2 shares a face with 1 Sr, edges with 9 Sr, and corners with 9 Sr (Sr–Te–Sr 133 to 179°).", "The formation energy is relative to fcc Sr (ferromagnetic in r²SCAN+rVV10, unlike the real metal; the moments lower that metal by about 8 meV per Sr atom), H₂ molecules and trigonal Te.", "No moments survive from a start with parallel spins.", "The band gap is indirect, from the zone-boundary point k = (0, 0, 1.5) to the zone-boundary point k = (0, 0.5, 1). The least direct gap lies at Γ. Here k is in the reciprocal axes of the conventional cell."], "on_the_method": {"known_error": "On compounds with a large volume per atom in our tests, it missed measured formation enthalpies by 0.06 eV per atom and volumes by 1.7% on average. Its competing phases and elements may have used any of our builds. Put on one zero, their energies agreed within 0.13 meV per atom in nine of ten, but about one magnetic run in fifty ended in another state."}}, "run_times": {"relaxation_and_ground_state": ["The learned potential PET-MAD, first guess at the structure, which DFT may not use (6 atoms): 11 s on 4 vCPUs (Intel Xeon).", "r²SCAN+rVV10 single point, 3 runs (6 atoms): from 5 s (49 k-points) to 10 s (256 k-points) on 4 vCPUs (Intel Xeon), summing to 23 s.", "r²SCAN+rVV10 relaxation (6 atoms, 64 k-points, 6 steps): 11 s on 4 vCPUs (Intel Xeon).", "r²SCAN+rVV10 single point with band energies, 2 runs (6 atoms, 64 k-points): 7 s (bands at 23 k-points) and 11 s (bands at 48 k-points) on 4 vCPUs (Intel Xeon).", "r²SCAN+rVV10+SOC single point with band energies (6 atoms, 49 k-points, bands at 8 k-points): 12 s on 4 vCPUs (Intel Xeon).", "r²SCAN+rVV10+SOC single point with band energies (6 atoms, 49 k-points, with a search for the band edges over many further k-points): 11 s on 16 vCPUs (Intel Xeon).", "Together these used 7.9 vCPU-minutes."]}}